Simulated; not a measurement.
{"formula": "HfPt5As", "space_group": "P4/mmm", "property": "Bader charges", "method": {"name": "r²SCAN, with Bader's analysis of the density", "program": "our DFT code", "known_error": "In our tests on over 100 crystals, our DFT code's and VASP's mean charges of an element differed by 0.01 e in the median, and by about 0.3 e at most, in perchlorates, where our DFT code's match a calculation with all the electrons."}, "notes": ["Sites are numbered by element in the order of the structure's list, and are given only where an element's atoms differ by 0.05 e or more.", "A Bader charge is not an oxidation state: in a salt it's usually smaller, and in an alloy it also counts how the atoms share the space.", "Our own script averages the atoms' charges, and gives any maximum of the density on a bond between two like atoms of a non-metal or metalloid to those atoms.", "Electrons between the atoms, as in an electride, count as an atom's unless the density has a maximum there.", "The values leave out spin–orbit coupling."], "structure": {"cell": {"a": 4.018, "c": 7.172}, "sites": [["Hf", "1a", 0, 0, 0], ["Pt", "1c", 0.5, 0.5, 0], ["Pt", "4i", 0, 0.5, 0.2774], ["As", "1d", 0.5, 0.5, 0.5]], "relaxed_in": "r²SCAN", "starting_structure": "a calculated one, made by putting other elements into a structure from the Materials Project or the Crystallography Open Database and relaxing it with the learned potential PET-OMat"}, "values": {"mean_charges_e": {"Hf": 2.05, "Pt": -0.48, "As": 0.34}, "charges_of_unlike_sites_e": {"Pt1": -0.61, "Pt2": -0.44}, "mean_basin_volumes_Å3": {"Hf": 11.3, "Pt": 18.2, "As": 13.6}}, "ground_state": {"method": "r²SCAN", "program": "our DFT code", "energy_above_hull_meV_per_atom": 30, "magnetic_order": "none"}, "run_times": {"this_property": ["Our DFT code, r²SCAN single point with Bader charges (7 atoms, 720 k-points): 21 s on 4 vCPUs (AMD EPYC)."]}}